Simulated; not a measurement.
{"material": "amorphous SiO₂/largely crystalline HfO₂ with an oxide layer of Po, at 3.6×10¹⁴ cations/cm²", "family": "thinner and thicker dipole layers between amorphous silica and largely crystalline hafnia", "design": {"dopant": "Po", "codopant": null, "share": 50, "cations": 4}, "added_cations_1e14_per_cm2": {"Po": 3.63}, "method": "Learned potentials made this structure. NEP89 quenched the two films, and PET-MAD relaxed them, and then, with every mass set to 25 u, melted the middle of the stack at 5000 K, held it at 3200 K for 4.5 ps, cooled it to 1400 K in 9 ps and then to 100 K, and relaxed it. r²SCAN at 500 eV (PAW, Γ point, dipole correction) then relaxed it for up to 12 steps, towards 0.12 eV/Å. Atoms tagged 0 stayed where the potentials put them, and those tagged 2 moved as one body. The undoped stacks' and crystalline oxides' values were calculated beforehand in the DFT code, with the same PAW files. A threshold shift is the vacuum step of a blank, which is the same stack with a layer of HfO₂, less this stack's. The blank's layer has as many cations as this one. What HSE06 adds to the blank is taken from a blank with eight. No cell was tested for whether bonds still join the silica to the hafnia.", "check_against_measurements": "At this dose the method failed its check. With La, Al and Y, mean shifts from the blank were 0.165 V off, where predicting no shift gives 0.166, though the three came out in the measured order. From the stack with no layer, which wasn't the check's zero, they were 0.05 V off. The measured values were interpolated or scaled from other doses, and the other elements and quantities are unchecked at this one. No measured shift was compared for Po.", "limits": "There is no silicon channel, gate metal or fixed charge, and the layer was put at the interface by hand. The potentials have no explicit long-range electrostatics. PET-MAD's energies favour large dipoles more than r²SCAN's do, so it probably exaggerates differences between layers. The slab's free faces can set its gap. The melt's height is fixed by an assumed volume for each oxide, which the added thickness mostly repeats.", "note": "This is one small glass. Its step scatters from glass to glass by 0.6 to 1.2 V, depending on the layer, so only the mean of many is a prediction. A state's shares are as the DFT code divides it among the atoms, and another division would give other shares.", "zero_of_the_shifts": "The blank only adds HfO₂ to HfO₂, which should shift nothing, yet its vacuum step lies 0.21 ± 0.05 V from that of the stack with no layer, for an unknown cause. So the zero of these shifts is unsure by about that much, and those from the blank were mostly more negative than the measured ones.", "threshold_shift_of_all_cells_V": {"mean": -0.795, "standard_error": 0.072, "cells": 125, "mean_from_the_stack_with_no_layer": -0.567}, "r2SCAN": {"vacuum_step_hafnia_less_silica_eV": -1.826, "slab_gap_eV": 2.522, "highest_filled_state_shares": {"Si": 0.03, "O": 0.95, "Hf": 0.0, "Po": 0.02}, "lowest_empty_state_shares": {"Si": 0.02, "O": 0.46, "Hf": 0.03, "Po": 0.5}, "threshold_shift_V": -0.132, "largest_force_left_eV_per_angstrom": 0.071, "dopants": {"Po": {"effective_coordination_number": 3.59, "oxygen_bond_angstrom": 2.087, "share_of_its_oxygens_on_Si": 0.75, "share_of_its_oxygens_on_Hf": 0.38}}, "Si_O_Si_bridges": 42, "oxygens_on_one_Si": 13, "O_O_bonds": 0}, "structure_from_the_learned_potentials": {"cell_angstrom": [10.5, 10.5, 28.0], "elements": "Si Si Si O Si O Si O O O O Si Si Si Si O O Si O Si Si O O Si O Si O O Si O O Si O Si O Si Si O Si Si Si O O O O O O O O Si O O O O Si O O O O O O O O O O O O O O O O O O Hf Hf O O O O O O O O O Hf O O O O O O O O Hf O O O Hf O Hf O O Hf O Hf Hf Hf O O O Hf O O Hf Hf O O Hf O O Hf Hf O O O Hf Hf O O Hf Hf O Hf O O O O Hf Hf O O Hf O O Po O O O O O Po O O O Po Po", "tags": "101111000111011101011101101001101000010001110000010101001001000001010111211112112111222122212111221211221122222222112222112121111211212112121221111111111111", "positions_angstrom": [[5.56, 10.474, 14.196], [4.583, 10.281, 6.181], [4.522, 6.468, 10.601], [0.388, 3.171, 10.506], [8.746, 9.173, 11.553], [8.317, 3.752, 10.149], [7.96, 3.932, 8.567], [3.571, 0.845, 5.423], [2.392, 4.998, 7.685], [0.493, 5.162, 15.143], [5.842, 6.912, 9.703], [9.126, 6.371, 12.162], [2.43, 1.911, 5.94], [1.558, 2.935, 11.631], [4.538, 3.236, 10.45], [3.293, 0.563, 9.971], [4.439, 0.126, 7.784], [1.157, 5.313, 13.692], [9.932, 1.533, 7.439], [4.225, 5.619, 13.568], [9.365, 2.633, 10.646], [4.688, 6.376, 12.245], [4.771, 2.489, 8.962], [10.184, 1.217, 12.885], [4.482, 3.997, 13.575], [3.667, 1.329, 8.586], [3.124, 6.29, 9.778], [2.744, 3.464, 5.512], [8.448, 7.494, 6.738], [8.639, 7.884, 12.605], [1.156, 1.463, 12.288], [3.612, 7.319, 6.468], [4.25, 10.457, 17.111], [7.721, 10.218, 6.0], [0.664, 5.128, 5.819], [2.115, 6.365, 8.517], [6.062, 6.389, 8.207], [9.141, 2.296, 12.23], [2.249, 4.91, 6.06], [8.604, 1.15, 8.293], [9.87, 1.815, 5.836], [2.98, 3.083, 10.932], [9.84, 8.767, 10.395], [9.03, 6.364, 10.531], [9.361, 3.34, 5.498], [0.924, 1.578, 5.371], [7.606, 2.42, 8.108], [9.434, 7.773, 8.016], [8.337, 8.736, 5.698], [9.868, 7.379, 9.528], [4.711, 6.505, 7.346], [9.697, 3.467, 17.136], [7.852, 10.403, 7.612], [9.562, 10.22, 12.597], [9.651, 4.77, 6.242], [9.295, 4.494, 7.814], [0.714, 6.559, 9.262], [6.132, 10.405, 5.654], [3.072, 6.178, 5.412], [8.064, 5.376, 12.944], [4.128, 8.732, 5.882], [7.008, 7.414, 7.432], [8.808, 6.131, 5.908], [6.715, 4.896, 8.196], [2.352, 7.602, 7.478], [5.464, 2.331, 11.55], [8.712, 0.802, 5.256], [4.084, 8.255, 10.819], [2.51, 1.845, 7.567], [9.1, 1.219, 9.843], [7.327, 9.615, 11.04], [1.647, 7.008, 17.034], [8.592, 1.75, 22.67], [3.006, 6.977, 18.616], [8.19, 0.044, 18.6], [6.895, 7.112, 16.876], [6.809, 0.017, 17.08], [8.562, 3.5, 20.716], [5.774, 9.202, 15.153], [0.138, 6.16, 12.715], [0.907, 8.736, 22.744], [4.433, 8.778, 19.059], [7.148, 5.167, 18.519], [4.518, 10.203, 12.981], [4.716, 5.238, 21.2], [8.595, 8.742, 22.68], [8.559, 10.489, 20.724], [1.893, 8.693, 18.894], [5.836, 3.491, 20.904], [3.346, 1.742, 22.682], [8.565, 7.0, 20.715], [4.44, 1.719, 19.004], [0.592, 6.994, 20.915], [3.104, 3.498, 18.562], [5.182, 1.478, 14.99], [9.692, 5.269, 19.077], [3.347, 8.733, 22.67], [7.306, 6.991, 22.296], [1.939, 5.19, 18.721], [9.972, 5.246, 21.201], [6.922, 0.649, 13.535], [2.668, 5.931, 13.88], [7.3, 3.495, 22.296], [3.313, 6.971, 20.722], [8.291, 6.989, 18.555], [2.934, 10.44, 18.649], [9.972, 8.741, 21.213], [3.306, 10.495, 20.725], [3.307, 3.482, 20.716], [3.345, 5.229, 22.676], [9.972, 1.743, 21.208], [0.905, 1.744, 22.739], [0.902, 5.244, 22.734], [7.303, 10.493, 22.304], [5.618, 8.794, 17.282], [4.394, 7.031, 17.16], [0.584, 3.493, 20.918], [2.057, 10.489, 22.314], [6.156, 8.739, 22.728], [0.585, 10.491, 20.93], [8.438, 3.571, 18.648], [5.58, 5.374, 17.222], [6.151, 5.242, 22.726], [7.026, 4.637, 15.713], [8.592, 5.25, 22.667], [0.507, 5.207, 17.142], [5.463, 1.596, 17.222], [7.132, 2.041, 18.388], [9.405, 0.267, 16.973], [2.055, 6.985, 22.307], [0.471, 8.606, 17.314], [1.906, 1.767, 18.947], [4.715, 1.743, 21.206], [9.652, 8.819, 18.939], [6.153, 1.748, 22.729], [9.669, 1.702, 19.085], [7.134, 8.736, 18.764], [4.723, 8.737, 21.204], [0.513, 1.795, 17.474], [5.831, 10.492, 20.92], [1.443, 10.489, 17.171], [2.056, 3.489, 22.305], [5.838, 6.988, 20.905], [4.462, 5.225, 19.028], [6.186, 2.787, 13.436], [1.384, 3.921, 12.89], [10.412, 8.856, 15.332], [10.078, 1.248, 14.523], [5.227, 6.218, 14.762], [9.616, 6.887, 17.1], [4.991, 9.975, 10.933], [4.962, 4.75, 10.449], [1.744, 3.361, 17.006], [4.668, 3.525, 17.072], [7.316, 6.364, 14.723], [8.906, 10.1, 15.023]]}, "structure_after_r2SCAN": {"cell_angstrom": [10.5, 10.5, 28.0], "elements": "Si Si Si O Si O Si O O O O Si Si Si Si O O Si O Si Si O O Si O Si O O Si O O Si O Si O Si Si O Si Si Si O O O O O O O O Si O O O O Si O O O O O O O O O O O O O O O O O O Hf Hf O O O O O O O O O Hf O O O O O O O O Hf O O O Hf O Hf O O Hf O Hf Hf Hf O O O Hf O O Hf Hf O O Hf O O Hf Hf O O O Hf Hf O O Hf Hf O Hf O O O O Hf Hf O O Hf O O Po O O O O O Po O O O Po Po", "tags": "101111000111011101011101101001101000010001110000010101001001000001010111211112112111222122212111221211221122222222112222112121111211212112121221111111111111", "positions_angstrom": [[5.474, 10.569, 13.959], [4.583, 10.281, 6.181], [4.505, 6.522, 10.573], [0.41, 3.106, 10.433], [8.743, 9.145, 11.486], [8.331, 3.748, 10.146], [7.96, 3.932, 8.567], [3.571, 0.845, 5.423], [2.392, 4.998, 7.685], [0.267, 5.233, 14.903], [5.84, 6.941, 9.692], [9.007, 6.334, 12.035], [2.43, 1.911, 5.94], [1.557, 2.867, 11.576], [4.534, 3.27, 10.416], [3.288, 0.558, 9.959], [4.439, 0.126, 7.784], [1.026, 5.279, 13.501], [9.932, 1.533, 7.439], [4.092, 5.612, 13.447], [9.378, 2.616, 10.608], [4.692, 6.429, 12.219], [4.771, 2.489, 8.962], [10.186, 1.2, 12.832], [4.412, 4.01, 13.409], [3.667, 1.329, 8.586], [3.101, 6.298, 9.783], [2.744, 3.464, 5.512], [8.448, 7.494, 6.738], [8.609, 7.859, 12.544], [1.163, 1.392, 12.23], [3.612, 7.319, 6.468], [3.96, 10.547, 16.799], [7.721, 10.218, 6.0], [0.664, 5.128, 5.819], [2.115, 6.365, 8.517], [6.062, 6.389, 8.207], [9.168, 2.309, 12.196], [2.249, 4.91, 6.06], [8.604, 1.15, 8.293], [9.87, 1.815, 5.836], [2.991, 3.064, 10.923], [9.876, 8.727, 10.384], [8.891, 6.382, 10.408], [9.361, 3.34, 5.498], [0.924, 1.578, 5.371], [7.606, 2.42, 8.108], [9.434, 7.773, 8.016], [8.337, 8.736, 5.698], [9.863, 7.351, 9.499], [4.711, 6.505, 7.346], [9.395, 3.544, 16.837], [7.852, 10.403, 7.612], [9.529, 10.221, 12.519], [9.651, 4.77, 6.242], [9.295, 4.494, 7.814], [0.696, 6.513, 9.253], [6.132, 10.405, 5.654], [3.072, 6.178, 5.412], [7.939, 5.379, 12.839], [4.128, 8.732, 5.882], [7.008, 7.414, 7.432], [8.808, 6.131, 5.908], [6.715, 4.896, 8.196], [2.352, 7.602, 7.478], [5.52, 2.378, 11.456], [8.712, 0.802, 5.256], [4.064, 8.271, 10.771], [2.51, 1.845, 7.567], [9.083, 1.192, 9.844], [7.314, 9.586, 11.011], [1.341, 7.079, 16.783], [8.26, 1.849, 22.374], [2.704, 7.062, 18.333], [7.877, 0.144, 18.327], [6.612, 7.194, 16.605], [6.513, 0.125, 16.812], [8.23, 3.6, 20.42], [5.61, 9.258, 14.876], [0.049, 6.051, 12.44], [0.576, 8.835, 22.447], [4.125, 8.891, 18.765], [6.839, 5.259, 18.247], [4.52, 10.353, 12.675], [4.385, 5.338, 20.904], [8.264, 8.842, 22.383], [8.228, 10.589, 20.428], [1.595, 8.784, 18.623], [5.505, 3.591, 20.607], [3.015, 1.842, 22.386], [8.233, 7.1, 20.418], [4.118, 1.8, 18.712], [0.26, 7.094, 20.618], [2.788, 3.577, 18.264], [5.035, 1.562, 14.733], [9.381, 5.362, 18.774], [3.016, 8.833, 22.374], [6.974, 7.091, 22.0], [1.625, 5.263, 18.454], [9.64, 5.346, 20.905], [6.904, 0.748, 13.453], [2.526, 5.918, 13.676], [6.969, 3.595, 22.0], [2.981, 7.071, 20.426], [7.99, 7.081, 18.276], [2.64, 10.532, 18.348], [9.64, 8.841, 20.917], [2.975, 10.594, 20.429], [2.976, 3.582, 20.42], [3.014, 5.329, 22.38], [9.641, 1.843, 20.912], [0.574, 1.844, 22.442], [0.571, 5.343, 22.438], [6.972, 10.593, 22.008], [5.331, 8.89, 16.999], [4.105, 7.137, 16.897], [0.253, 3.593, 20.621], [1.725, 10.589, 22.017], [5.825, 8.839, 22.432], [0.254, 10.59, 20.634], [8.129, 3.663, 18.35], [5.272, 5.455, 16.948], [5.819, 5.342, 22.429], [6.878, 4.664, 15.526], [8.261, 5.35, 22.371], [0.209, 5.279, 16.893], [5.166, 1.685, 16.949], [6.821, 2.142, 18.113], [9.125, 0.265, 16.735], [1.724, 7.085, 22.011], [0.186, 8.688, 17.071], [1.588, 1.858, 18.636], [4.384, 1.843, 20.91], [9.342, 8.879, 18.673], [5.822, 1.848, 22.433], [9.355, 1.8, 18.78], [6.828, 8.83, 18.473], [4.392, 8.837, 20.907], [0.208, 1.866, 17.152], [5.5, 10.592, 20.623], [1.162, 10.562, 16.883], [1.724, 3.589, 22.009], [5.506, 7.087, 20.609], [4.14, 5.322, 18.728], [6.133, 2.875, 13.314], [1.309, 3.825, 12.846], [10.22, 8.877, 15.074], [9.991, 1.233, 14.458], [5.018, 6.179, 14.707], [9.287, 6.97, 16.787], [5.012, 9.961, 10.712], [4.936, 4.787, 10.43], [1.446, 3.445, 16.709], [4.37, 3.611, 16.781], [7.113, 6.395, 14.572], [8.729, 10.108, 14.785]]}, "run_times": ["melt and quench of 2 cells with the learned potential PET-MAD, 64 runs (156 atoms): 1,996 to 5,693 s each on 4 vCPUs (AMD EPYC, Intel Xeon).", "r²SCAN relaxation, 128 runs (156 atoms): 351 to 2,498 s each on 16 vCPUs (AMD EPYC, Intel Xeon).", "HSE06 single point, 4 runs (156 atoms): 860 to 1,402 s each on 16 vCPUs (AMD EPYC, Intel Xeon)."]}